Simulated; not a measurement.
{"formula": "Ti2Fe4Al3", "space_group": "P-3m1", "property": "magnetic moments under pressure", "method": {"name": "r²SCAN, from cells of slightly less and more volume with the shape and atoms relaxed, at 0 K", "program": "dft", "known_error": "In our tests of r²SCAN on three strongly magnetic metals, the net moment's fall with pressure was within 12% of the measured one in two of them, but three times too small in YFe₂, and in 29 crystals whose d ln m/d ln V was 1 or more, another meta-GGA found no magnetic order in half, and typically differed by a factor of two in the rest."}, "notes": ["The remaining notes are on the crystal's structure and ground state.", "r²SCAN puts the magnetic metals Cr, Fe and Co too low in energy beside many of their compounds, so one that has been made can seem unstable, most of all where that element is among its competing phases.", "r²SCAN can give a metal moments that are too large, or that the real one lacks, and can choose the wrong order."], "caution": "The crystal's structure or ground state is in some doubt; see the notes after the results.", "structure": {"cell": {"a": 4.134, "c": 7.643}, "sites": [["Ti", "2d", "1/3", "2/3", 0.2102], ["Fe", "2c", 0, 0, 0.3454], ["Fe", "2d", "1/3", "2/3", 0.8931], ["Al", "1a", 0, 0, 0], ["Al", "2d", "1/3", "2/3", 0.5742]], "relaxed_in": "r²SCAN", "starting_structure": "a calculated one from the Alexandria database"}, "values": {"log_moment_slope_with_log_volume": 4.24, "hydrostatic_bulk_modulus_GPa": 158}, "ground_state": {"method": "r²SCAN", "program": "dft", "energy_above_hull_meV_per_atom": 22, "magnetic_order": "ferrimagnetic", "kind_of_order_is_decided_in_this_method": false}, "notes_on_the_results": {"notes": ["With 2% less and more volume (steps of 0.02 in ln V), and the shape and atoms relaxed, in the same magnetic order, the pressure changes by +3.33 and −3.00 GPa, which is a bulk modulus of 158 GPa. Each 1% of volume changes a by 0.33% and c by 0.33%.", "The integral of the spin density's size, which is 0.50 μB per atom, changes by −8.36% when squeezed and by +8.59% when stretched, so d ln m/d ln V is 4.24. The net moment changes by −0.003 and +0.001 μB per formula unit.", "The remaining notes are on the crystal's structure and ground state.", "The magnetic order is undecided, since the lowest states are too close to rank with confidence."]}, "run_times": {"this_property": ["r²SCAN relaxation in a fixed cell, 5 runs (9 atoms, 972 k-points, spin-polarised): from 21 s (2 steps) to 30 s (4 steps) on 16 vCPUs (AMD EPYC), summing to 2.0 min."]}}